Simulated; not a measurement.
{"formula": "La3CoBi", "space_group": "Pm", "property": "relaxed structure and formation energy", "method": {"name": "r²SCAN+rVV10", "program": "dft", "known_error": "On compounds with a large volume per atom in our tests, it missed measured formation enthalpies by 0.06 eV per atom and volumes by 1.7% on average. Its competing phases and elements may have used any of our builds. Put on one zero, their energies agreed within 0.13 meV per atom in nine of ten, but about one magnetic run in fifty ended in another state."}, "notes": ["The values with spin–orbit coupling rest on a further run, with no atom moved and the spins started along c. All the others leave it out.", "The hull is built from a list of measured and predicted phases of these elements, in the same method. Most of those were relaxed by a learned potential and then loosely by DFT, which in a few left the potential's cell as it was.", "In our tests the cohesive energies of 22 transition metals missed by 0.4 eV per atom on average, and a compound carries its elements' errors in proportion.", "Without spin–orbit coupling, which lowers free atoms of Tl, Pb, Bi and Po, the cohesive energy is too high.", "The states at the Fermi level are averaged over about 0.1 eV.", "A label such as La1 counts that element's sites, in the structure's order.", "r²SCAN puts the magnetic metals Cr, Fe and Co too low in energy beside many of their compounds, so one that has been made can seem unstable, most of all where that element is among its competing phases. In our tests, the formation energies of CoSb, Co₂P, Zr₂Co, HfCo₂, FeGe, FeSi and Cr₃Si lay about 0.1 to 0.2 eV per atom above measured ones, but those of Pt's alloys with Cr or Fe (CrPt₃, FePt, FePt₃ and Fe₃Pt) lay about as far below.", "r²SCAN+rVV10 can give a metal moments that are too large, or that the real one lacks, and can choose the wrong order."], "values": {"formation_energy_eV_per_atom": -0.535, "energy_above_hull_meV_per_atom": 50, "cohesive_energy_eV_per_atom": 4.58, "band_gap_eV": 0.0, "states_at_fermi_level_per_eV_per_atom": 0.6, "unenhanced_sommerfeld_coefficient_mJ_per_K2_per_mol_of_atoms": 1.42, "density_g_per_cm3": 7.67, "volume_Å3_per_atom": 29.62, "magnetic_order": "antiferromagnetic", "kind_of_order_is_decided_in_this_method": true, "net_moment_μB_per_formula_unit": 0.0, "formation_energy_with_spin_orbit_eV_per_atom": -0.526, "band_gap_with_spin_orbit_eV": 0.0, "states_at_fermi_level_with_spin_orbit_per_eV_per_atom": 0.6, "dimensions_of_bonding": 3, "is_polar": true, "nearest_neighbours_Å": {"Co–Co": 2.3, "La–Co": 2.4, "La–Bi": 3.41}, "neighbours": {"La1 and La2": "1 Co at 2.95 to 3.19 Å, 4 Bi at 3.43 to 3.47 Å and 6 La at 3.74 to 4.06 Å [more Co from 3.83 Å]", "La3": "2 Co at 2.82 and 3.67 Å, 4 Bi (2 at 3.47 and 2 at 3.52 Å) and 6 La (2 at 3.62, 2 at 3.89 and 2 at 3.95 Å)", "La4": "2 Co at 2.71 Å (112° apart), 8 La at 3.35 to 3.89 Å and 2 Bi at 3.41 and 3.42 Å [2 more Co at 3.83 Å]", "La5": "2 Co at 2.40 Å (139° apart), 2 Bi at 3.43 and 3.52 Å and 8 La at 3.45 to 3.81 Å", "La6": "4 Co (2 at 2.90 and 2 at 3.47 Å, the nearest two 102° apart), 8 La (2 at 3.35 to 3.45 and 6 at 3.93 to 4.06 Å) and 2 Bi at 3.43 and 3.46 Å", "Co1": "1 Co at 2.30 Å and 5 La (2 at 2.71, 1 at 2.82 and 2 at 2.90 Å)", "Co2": "1 Co at 2.30 Å and 7 La (2 at 2.40 and 5 at 2.95 to 3.67 Å)", "Bi1 and Bi2": "9 La at 3.41 to 3.52 Å"}, "lowest_mixture_of_other_formulas": [{"formula": "La5CoBi2", "space_group": "Pbam", "share_of_atoms": 0.8, "formation_energy_eV_per_atom": -0.718, "structure_is_from": "Alexandria"}, {"formula": "LaCo", "space_group": "P6_3/mmc", "share_of_atoms": 0.2, "formation_energy_eV_per_atom": -0.054, "structure_is_from": "our own calculations"}], "energy_above_that_mixture_meV_per_atom": 50}, "structure": {"cell": {"a": 8.665, "b": 4.495, "c": 8.735, "beta": 119.46}, "sites": [["La", "1a", 0, 0, 0], ["La", "1a", 0.1994, 0, 0.589], ["La", "1a", 0.5898, 0, 0.1483], ["La", "1b", 0.3598, 0.5, 0.34], ["La", "1b", 0.5926, 0.5, 0.8244], ["La", "1b", 0.8027, 0.5, 0.5761], ["Co", "1a", 0.5598, 0, 0.4558], ["Co", "1a", 0.6177, 0, 0.7427], ["Bi", "1b", 0.2418, 0.5, 0.9039], ["Bi", "1b", 0.9351, 0.5, 0.2652]], "relaxed_in": "r²SCAN+rVV10", "before_relaxation": {"source": "a calculated one from the Alexandria database", "space_group": "P1", "cell": {"a": 4.514, "b": 8.688, "c": 8.798, "alpha": 119.01, "beta": 90.71, "gamma": 90.2}, "sites": [["La", "1a", 0, 0, 0], ["La", "1a", 0.0011, 0.3854, 0.5865], ["La", "1a", 0.0072, 0.5582, 0.1479], ["La", "1a", 0.4902, 0.2253, 0.8207], ["La", "1a", 0.513, 0.7619, 0.5694], ["La", "1a", 0.5227, 0.9748, 0.3381], ["Co", "1a", 0.0291, 0.8773, 0.4461], ["Co", "1a", 0.9801, 0.1096, 0.728], ["Bi", "1a", 0.5015, 0.6592, 0.9005], ["Bi", "1a", 0.5028, 0.325, 0.2625]]}}, "notes_on_the_results": {"notes": ["DFT reaches this structure both by itself and after a learned potential has taken the relaxation's first steps. No distortion of lower symmetry was looked for, except any that an order of spins or orbitals brings, so the crystal may be unstable against one.", "The crystal's relaxation began in space group P1 with 10 atoms in the primitive cell, and ended within 0.03 Å of the higher symmetry of space group Pm.", "The formation energy is relative to double hcp La, ferromagnetic fcc Co (lower in r²SCAN+rVV10 than its usual form) and rhombohedral Bi.", "Another structure of this formula, one built by analogy with a form of La₃CoSb, in space group Pnma, lies 49 meV per atom below the crystal. That structure has a formation energy of −0.585 eV per atom and 30.1 Å³ per atom, and is listed with 20 atoms in its primitive cell. On its own mesh of k-points, that structure's gap is zero in r²SCAN+rVV10."]}, "run_times": {"relaxation_and_ground_state": ["The learned potential PET-OMat, first guess at the structure, which DFT may not use (10 atoms): 9 s on 4 vCPUs (AMD EPYC).", "r²SCAN+rVV10 single point, 21 runs: from 19 s (10 atoms, 180 k-points, light settings) to 9.0 min (20 atoms, 100 k-points, spin-polarised, light settings) on 16 vCPUs (Intel Xeon), summing to 47 min.", "r²SCAN+rVV10 relaxation, 9 runs: from 74 s (10 atoms, 54 k-points, spin-polarised, 6 steps) to 13 min (20 atoms, 162 k-points, spin-polarised, 2 steps) on 16 vCPUs (Intel Xeon), summing to 46 min.", "r²SCAN+rVV10 single point (10 atoms, 180 k-points, spin-polarised, light settings): 7.2 min on 16 vCPUs (Intel Xeon).", "r²SCAN+rVV10 single point with band energies (20 atoms, 162 k-points, bands at 226 k-points, spin-polarised): 4.1 min on 16 vCPUs (AMD EPYC).", "r²SCAN+rVV10 single point with density of states (20 atoms, 32 k-points, 256-point k-mesh for the density of states, spin-polarised): 2.8 min on 16 vCPUs (Intel Xeon).", "r²SCAN+rVV10+SOC single point with density of states (20 atoms, 32 k-points, 256-point k-mesh for the density of states): 8.2 min on 16 vCPUs (Intel Xeon).", "Together these used 31 vCPU-hours."]}}